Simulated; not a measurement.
{"formula": "Nd6Pd13Zn4", "space_group": "Im-3m", "property": "Bader charges", "method": {"name": "r²SCAN, with Bader's analysis of the density", "program": "our DFT code", "known_error": "In our tests on ten compounds of lanthanides with 4f in the core, our DFT code's charge on the lanthanide was 0.03 to 0.08 e higher than VASP's, and no other element's differed by more."}, "notes": ["Sites are numbered by element in the order of the structure's list, and are given only where an element's atoms differ by 0.05 e or more.", "A Bader charge is not an oxidation state: in a salt it's usually smaller, and in an alloy it also counts how the atoms share the space.", "Our own script averages the atoms' charges, and gives any maximum of the density on a bond between two like atoms of a non-metal or metalloid to those atoms.", "Electrons between the atoms, as in an electride, count as an atom's unless the density has a maximum there.", "The remaining notes are on the crystal's structure and ground state.", "Nd is calculated as trivalent, with its 4f electrons held in the core, so their moment and levels are left out. Its PAW file is pslibrary's, regenerated with an added f projector that was set by agreement with VASP."], "values": {"mean_charges_e": {"Nd": 1.56, "Pd": -0.76, "Zn": 0.14}, "charges_of_unlike_sites_e": {"Pd1": -1.75, "Pd2": -0.68}, "mean_basin_volumes_Å3": {"Nd": 19.4, "Pd": 20.4, "Zn": 15.6}}, "structure": {"cell": {"a": 9.61}, "sites": [["Nd", "12e", 0.3027, 0, 0], ["Pd", "2a", 0, 0, 0], ["Pd", "24h", 0, 0.3295, 0.3295], ["Zn", "8c", 0.25, 0.25, 0.25]], "relaxed_in": "r²SCAN", "starting_structure": "a calculated one from the Materials Project"}, "ground_state": {"method": "r²SCAN", "program": "our DFT code", "energy_above_hull_meV_per_atom": 0, "magnetic_order_without_4f_moments": "none"}, "run_times": {"this_property": ["Our DFT code, r²SCAN single point with Bader charges (23 atoms, 6×6×6 k-mesh): 78 s on 4 vCPUs (AMD EPYC)."]}}